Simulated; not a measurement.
{"formula": "MnFeCl4", "space_group": "C2/m", "property": "band gap and magnetic moments under pressure", "method": {"name": "r²SCAN+U+rVV10 (U = 1.7 eV on Mn and 2.5 eV on Fe), from cells of slightly less and more volume with the shape and atoms relaxed, at 0 K", "program": "dft", "known_error": "In our tests of r²SCAN on nine mostly stiff crystals without moments, the gap's dE/d ln V was on average 1.0 eV from the measured one and its dE/dP 7 meV per GPa, though a soft crystal's error per GPa can be many times that, and those tests say nothing of a magnet's slopes."}, "notes": ["Its molecules, chains or layers are only weakly bound to one another, so the modulus, and any slope per GPa, is rough.", "The remaining notes are on the crystal's structure and ground state.", "In our tests on five chlorides and bromides, the gap in r²SCAN with a U was up to 1.5 eV too narrow.", "r²SCAN+U+rVV10 can choose the wrong magnetic order, or give one to a crystal that really has none.", "With a U, an order of the d orbitals can distort a crystal far more than it really does."], "caution": "Some of these results are doubtful; see the notes after them.", "values": {"gap_slope_with_pressure_meV_per_GPa": -51.4, "gap_slope_with_log_volume_eV": 1.11, "least_direct_gap_slope_with_log_volume_eV": 0.96, "log_moment_slope_with_log_volume": 0.01, "hydrostatic_bulk_modulus_GPa": 21.5}, "structure": {"cell": {"a": 6.341, "b": 3.613, "c": 11.812, "beta": 100.31}, "sites": [["Mn", "2a", 0, 0, 0], ["Fe", "2d", 0, 0.5, 0.5], ["Cl", "4i", 0.1265, 0, 0.3831], ["Cl", "4i", 0.2921, 0, 0.8782]], "relaxed_in": "r²SCAN+U+rVV10 (U = 1.7 eV on Mn and 2.5 eV on Fe)", "starting_structure": "a calculated one, made by putting other elements into a structure from the Materials Project or the Crystallography Open Database and relaxing it with the learned potential PET-OMat"}, "ground_state": {"method": "r²SCAN+U+rVV10", "program": "dft", "energy_above_hull_meV_per_atom": 3, "band_gap_eV": 2.63, "magnetic_order": "ferrimagnetic", "kind_of_order_is_decided_in_this_method": false}, "notes_on_the_results": {"notes": ["With 2% less and more volume (steps of 0.02 in ln V), and the shape and atoms relaxed, in the same magnetic order, the pressure changes by +0.48 and −0.38 GPa, which is a bulk modulus of 21.5 GPa. Each 1% of volume changes a by 0.15%, b by 0.14% and c by 0.69%, and the angles too.", "The r²SCAN+U+rVV10 gap changes by −23 meV when squeezed and by +21 meV when stretched, so dE/d ln V is 1.11 eV and dE/dP is −51.4 meV per GPa.", "The least direct gap changes by −20 meV when squeezed and by +19 meV when stretched, so its dE/d ln V is 0.96 eV and its dE/dP is −44.7 meV per GPa.", "The integral of the spin density's size, which is 1.50 μB per atom, changes by −0.03% when squeezed and by +0.02% when stretched, so d ln m/d ln V is 0.01. The net moment doesn't change.", "A slope of under 1 eV in the volume is within the method's error, so even its sign is unsure.", "The remaining notes are on the crystal's structure and ground state.", "The crystal's structure is within 0.1 Å of space group R-3m.", "The crystal's relaxation began in space group R-3m with 6 atoms in the primitive cell, and didn't keep that symmetry.", "The magnetic order is undecided, since the lowest states are too close to rank with confidence."]}, "run_times": {"this_property": ["r²SCAN+U+rVV10 relaxation in a fixed cell, 7 runs (6 atoms, 288 k-points, spin-polarised): from 11 s (2 steps) to 22 s (3 steps) on 16 vCPUs (Intel Xeon), summing to 1.9 min.", "r²SCAN+U+rVV10 single point with band energies, 3 runs (6 atoms, 288 k-points, bands at 42 k-points, spin-polarised): 7 to 10 s each on 16 vCPUs, summing to 25 s.", "Together these used 37 vCPU-minutes."]}}